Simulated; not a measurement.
{"formula": "Zr4PdC2", "space_group": "Cmcm", "property": "relaxed structure and formation energy", "method": {"name": "r²SCAN", "program": "dft", "known_error": "On alloys and other crystals with few anions or none in our tests, it missed measured formation enthalpies by 0.05 eV per atom and volumes by 1.5% on average. Its competing phases and elements may have used any of our builds. Put on one zero, their energies agreed within 0.13 meV per atom in nine of ten, but about one magnetic run in fifty ended in another state."}, "notes": ["A learned potential took the relaxation's first steps, and DFT finished it. No distortion of lower symmetry was looked for, except any that an order of spins or orbitals brings, so the crystal may be unstable against one.", "The hull is built from a list of measured and predicted phases of these elements, in the same method. Most of those were relaxed by a learned potential and then loosely by DFT, which in a few left the potential's cell as it was.", "In our tests the cohesive energies of 22 transition metals missed by 0.4 eV per atom on average, and a compound carries its elements' errors in proportion.", "The states at the Fermi level are averaged over about 0.1 eV.", "A label such as Zr1 counts that element's sites, in the structure's order.", "Our list of phases has no other structure of this formula, so none was compared."], "structure": {"cell": {"a": 3.377, "b": 11.306, "c": 12.06}, "sites": [["Zr", "4a", 0, 0, 0], ["Zr", "4c", 0, 0.4291, 0.25], ["Zr", "8f", 0, 0.2654, 0.6073], ["Pd", "4c", 0, 0.1097, 0.25], ["C", "8f", 0, 0.3641, 0.0592]], "relaxed_in": "r²SCAN", "before_relaxation": {"source": "a calculated one from the Alexandria database", "space_group": "Cmcm", "cell": {"a": 3.389, "b": 11.35, "c": 12.11}, "sites": [["Zr", "4a", 0, 0, 0], ["Zr", "4c", 0, 0.4279, 0.25], ["Zr", "8f", 0, 0.2655, 0.6065], ["Pd", "4c", 0, 0.1101, 0.25], ["C", "8f", 0, 0.3643, 0.0599]]}}, "values": {"formation_energy_eV_per_atom": -0.786, "energy_above_hull_meV_per_atom": 40, "cohesive_energy_eV_per_atom": 6.8, "band_gap_eV": 0.0, "states_at_fermi_level_per_eV_per_atom": 0.5, "unenhanced_sommerfeld_coefficient_mJ_per_K2_per_mol_of_atoms": 1.18, "density_g_per_cm3": 7.14, "volume_Å3_per_atom": 16.45, "magnetic_order": "none", "dimensions_of_bonding": 3, "is_polar": false, "nearest_neighbours_Å": {"Zr–C": 2.3, "Zr–Pd": 2.65}, "neighbours": {"Zr1": "4 C at 2.39 Å, 2 Pd at 3.26 Å and 12 Zr at 3.27 to 3.55 Å", "Zr2": "2 C at 2.42 Å, 2 Pd at 2.65 Å and 10 Zr (4 at 3.26, 2 at 3.38 and 4 at 3.55 Å)", "Zr3": "3 C (1 at 2.30 and 2 at 2.31 Å), 2 Pd at 2.79 Å and 10 Zr at 3.11 to 3.44 Å", "Pd": "8 Zr (2 at 2.65, 4 at 2.79 and 2 at 3.26 Å)", "C": "6 Zr at 2.30 to 2.42 Å [CZr₆ octahedron, angles 85 to 95°]"}, "shortest_distances_of_other_pairs_Å": {"Pd–Pd": 3.38}, "lowest_mixture_of_other_formulas": [{"formula": "Zr3C2", "space_group": "Fddd", "share_of_atoms": 0.714, "formation_energy_eV_per_atom": -0.885, "structure_is_from": "OQMD"}, {"formula": "ZrPd", "space_group": "Cmcm", "share_of_atoms": 0.286, "formation_energy_eV_per_atom": -0.68, "structure_is_from": "the Materials Project"}], "energy_above_that_mixture_meV_per_atom": 40}, "notes_on_the_results": {"notes": ["Through its 4 C, Zr1 shares edges with 4 Zr, and corners with 12 Zr (Zr–C–Zr 93 to 177°). Through its 2 C, Zr2 shares corners with 10 Zr (Zr–C–Zr 87 to 169°). Through its 3 C, Zr3 shares edges with 3 Zr, and corners with 9 Zr (Zr–C–Zr 87 to 177°). That count leaves out Pd.", "The formation energy is relative to ω-Zr (lower in r²SCAN than its usual form), fcc Pd (ferromagnetic in r²SCAN, unlike the real metal; the moments lower that metal by about 10 meV per Pd atom) and graphite.", "No lower state came from starting with parallel or opposed spins."]}, "run_times": {"relaxation_and_ground_state": ["The learned potential PET-MAD, first guess at the structure, which DFT may not use (14 atoms): 10 s on 4 vCPUs (AMD EPYC).", "r²SCAN single point, 3 runs (14 atoms): from 13 s (192 k-points, light settings) to 28 s (48 k-points, spin-polarised) on 4 vCPUs (AMD EPYC), summing to 55 s.", "r²SCAN single point, 10 runs: from 11 s (14 atoms, 225 k-points, spin-polarised, light settings) to 37 s (28 atoms, 96 k-points, spin-polarised, light settings) on 16 vCPUs (AMD EPYC), summing to 2.7 min.", "r²SCAN relaxation (14 atoms, 192 k-points, 6 steps): 16 s on 16 vCPUs (AMD EPYC).", "r²SCAN single point with band energies (14 atoms, 192 k-points, bands at 198 k-points): 17 s on 16 vCPUs (AMD EPYC).", "Together these used 56 vCPU-minutes."]}}